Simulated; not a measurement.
{"formula": "Na3Ni2PdO6", "space_group": "C2/m", "property": "magnetic ground state among collinear orders", "method": {"name": "r²SCAN+U (U = 2.4 eV on Ni)", "program": "dft", "known_error": "On oxides and halides with a U in our tests, it told rightly whether a magnet has a net moment or is an antiferromagnet in 158 of 184, missed measured ordered moments by 0.3 μB on average, and gave an order to 10 of 11 that really have none. Its competing phases and elements may have used any of our builds. Put on one zero, their energies agreed within 0.13 meV per atom in nine of ten, but about one magnetic run in fifty ended in another state."}, "notes": ["The moments are spins alone, and a site's is that within a sphere whose radius is about 0.4 of its atom's shortest bond.", "A label such as O1 counts that element's sites, in the structure's order."], "caution": "Some of these results are doubtful; see the notes after them.", "structure": {"cell": {"a": 5.291, "b": 8.979, "c": 5.536, "beta": 109.23}, "sites": [["Na", "2a", 0, 0, 0], ["Na", "4g", 0, 0.3318, 0], ["Ni", "4h", 0, 0.1691, 0.5], ["Pd", "2d", 0, 0.5, 0.5], ["O", "4i", 0.2341, 0, 0.6919], ["O", "8j", 0.227, 0.3332, 0.7051]], "relaxed_in": "r²SCAN+U (U = 2.4 eV on Ni)", "starting_structure": "a calculated one from the Alexandria database"}, "values": {"magnetic_order": "antiferromagnetic", "kind_of_order_is_decided_in_this_method": false, "net_moment_μB_per_formula_unit": 0.0, "site_moments_μB": {"Ni": [1.47, -1.47], "Pd": [0.03, -0.03], "O1": [0.04, -0.04], "O2": [0.08, -0.08]}, "list_of_orders": [{"order": "the ground state's order (spins opposed in all of the Ni–Ni pairs at 3.02 Å, none at 3.04 Å, all at 5.49 Å and none at 5.54 Å)", "energy_meV_per_magnetic_atom": -2.0}, {"order": "parallel spins", "energy_meV_per_magnetic_atom": 0}, {"order": "spins opposed in all of the Ni–Ni pairs at 3.02 Å, none at 3.04 Å, none at 5.49 Å and all at 5.54 Å", "energy_meV_per_magnetic_atom": 0.1}, {"order": "spins opposed in none of the Ni–Ni pairs at 3.02 Å, none at 3.04 Å, all at 5.49 Å and all at 5.54 Å", "energy_meV_per_magnetic_atom": 2.0}]}, "ground_state": {"method": "r²SCAN+U", "program": "dft", "energy_above_hull_meV_per_atom": 0}, "notes_on_the_results": {"notes": ["By their coarse meshes of k-points, the list's energies can be several meV off.", "The magnetic order is undecided, since the lowest states are too close to rank with confidence. One of them has a net moment of 3.0 μB per formula unit, and the values are for another. Spins are opposed in all of the Ni–Ni pairs at 3.02 Å and in none at 3.04 Å. The spins form alternating (100) layers, 2.5 Å apart.", "This is the lowest state found from 16 collinear starts. The list's distances and energies, per Ni, are from rougher runs with fewer k-points, on the structure relaxed from parallel spins. With the full k-points, and relaxed only where that promised a gain, this state lies 2.3 meV per Ni below parallel spins. Relaxing this order promised next to no gain, so its structure is the one to which the parallel start relaxed. The list leaves out further states, from +4.1 up.", "The electrons with a U may settle in several states, and this is the lowest that a search found in this cell.", "The ground state's Fermi level lies about 0.4 eV below a gap of about 1.4 eV, with 2 holes between them for every 24 atoms.", "The crystal comes out as a metal with its U, which suits insulators: a U favours moments, and an order of charges or orbitals that would open a gap can be missed."]}}